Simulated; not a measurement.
{"material": "amorphous Sb₂₂As₂₀S₃₂Se₂₆", "nominal_atomic_percent": {"As": 20.0, "S": 32.0, "Sb": 22.0, "Se": 26.0}, "how_its_cells_were_made": "A learned potential (a NEP) cooled 6 melts of about 100 atoms (starting temperature 1200 K) at 0.7 K/ps, under 0.3 GPa, and another, PET-MAD, annealed them. VASP, in r²SCAN+rVV10 without spin, then relaxed each glass's atoms and volume at 0 K. The melts were cooled under a load, which was chosen to bring six trial glasses near their measured densities. So fast a quench leaves more disorder than a real glass has, and the composition may really crystallise or unmix.", "cell": "Number 3 of 6. One cell's values scatter about the glass's.", "atoms_in_the_cell": {"As": 20, "S": 32, "Sb": 22, "Se": 26}, "structure": {"method": "A learned potential's quench, last relaxed in r²SCAN+rVV10 by our DFT code.", "cubic_cell_side_angstrom": 14.106, "positions_angstrom": {"As": [[6.36, 3.51, 10.85], [0.5, 4.02, 2.56], [10.56, 12.45, 3.9], [13.73, 7.49, 9.84], [7.31, 0.62, 3.34], [13.57, 10.22, 6.66], [7.06, 13.66, 11.37], [10.49, 1.21, 4.73], [1.99, 8.87, 12.2], [1.18, 4.19, 6.23], [13.38, 9.58, 4.27], [6.05, 10.07, 11.02], [1.13, 12.42, 12.46], [5.59, 12.83, 3.46], [4.11, 4.15, 8.35], [9.41, 6.56, 6.63], [5.06, 6.15, 4.77], [11.35, 5.19, 3.72], [12.08, 4.6, 5.94], [6.45, 8.37, 7.69]], "S": [[1.77, 6.15, 7.17], [10.6, 13.79, 9.11], [10.27, 7.01, 4.43], [6.35, 5.77, 10.37], [0.84, 1.87, 2.04], [2.28, 2.91, 7.78], [4.47, 11.59, 11.59], [1.83, 13.27, 5.76], [13.8, 7.36, 4.38], [10.24, 10.27, 2.86], [3.47, 10.9, 0.97], [0.53, 12.99, 0.49], [8.53, 8.38, 10.11], [5.16, 6.76, 2.61], [13.1, 12.89, 11.9], [5.59, 2.12, 3.4], [14.09, 0.45, 8.78], [7.19, 5.56, 4.91], [1.53, 11.56, 9.58], [10.75, 11.81, 6.01], [7.61, 0.54, 1.11], [0.74, 3.62, 11.79], [4.29, 0.05, 0.37], [4.19, 3.1, 10.37], [0.69, 8.6, 14.04], [12.27, 5.9, 10.84], [11.54, 2.43, 11.45], [1.57, 6.97, 11.0], [9.27, 5.64, 12.48], [8.93, 0.62, 12.08], [9.95, 4.44, 6.87], [10.88, 10.94, 13.55]], "Sb": [[2.64, 13.07, 1.85], [13.46, 12.89, 6.05], [13.94, 5.51, 13.14], [2.3, 13.9, 9.28], [13.25, 12.26, 9.55], [7.04, 5.85, 13.56], [9.51, 2.14, 0.84], [2.02, 7.59, 5.16], [3.09, 11.32, 5.11], [13.45, 1.6, 0.01], [12.26, 10.06, 1.29], [9.63, 1.76, 10.01], [8.58, 11.25, 1.19], [13.13, 3.65, 10.06], [10.19, 8.57, 12.97], [7.75, 7.22, 3.12], [5.3, 12.02, 13.91], [4.42, 1.55, 5.48], [2.54, 7.61, 1.32], [8.66, 13.21, 7.66], [8.82, 5.94, 10.06], [10.06, 9.59, 8.54]], "Se": [[12.94, 12.71, 3.46], [5.15, 8.54, 5.65], [3.94, 7.76, 13.26], [5.14, 10.09, 8.78], [2.0, 4.98, 0.8], [8.08, 11.49, 10.98], [5.86, 3.11, 7.0], [1.78, 9.59, 6.96], [6.16, 3.41, 13.25], [8.81, 1.42, 6.44], [5.63, 13.29, 5.87], [11.34, 0.36, 1.04], [12.55, 2.3, 5.36], [6.98, 10.89, 3.36], [8.45, 5.29, 1.55], [6.8, 0.46, 9.17], [12.39, 3.99, 0.55], [2.48, 4.17, 4.18], [11.5, 7.59, 0.91], [8.2, 9.69, 6.67], [7.84, 8.99, 0.17], [12.97, 9.35, 11.05], [9.26, 2.82, 3.44], [2.26, 0.35, 11.81], [11.38, 7.59, 7.64], [1.44, 10.25, 3.34]]}}, "density": {"method": "The volume that VASP's r²SCAN+rVV10 gave after the learned potential's quench.", "known_error": "It was about 4% under the measured density in 32 chalcogenide glasses and films.", "g_per_cm3": 4.29}, "thermal_conductivity": {"method": "Calculated by the harmonic theory of Allen and Feldman, in r²SCAN+rVV10 without spin, by our plane-wave PAW DFT code. That relaxed the cell's atoms again at its volume, to 0.003 eV/Å, and found its force constants by perturbation theory, at 300 eV and Γ. They were interpolated to 4×4×4 wavevectors, with the long-ranged forces of the Born charges. A mode's diffusivity sums its couplings to the others by the heat flux, and we gave that sum's delta function a Gaussian's standard deviation of 0.44 meV, which is four spacings of the lower half of the modes. The modes have Bose–Einstein statistics, and the structure is frozen at every temperature. Anharmonicity, the long free paths of sound waves, any electrons' heat and a film's interfaces are left out.", "known_error": "It usually reads low, and it failed its check on changes. For about 35 chalcogenide glasses and films at room temperature, it gave a median of about 0.75 of the measured value, and 0.6 to 1.15 for eight in ten. Most bulk selenides read about 0.7, as did Ge₂Sb₂Te₅, the best-measured film, while one laboratory's films and two Te-rich glasses mostly read high. It followed the changes among bulk Ge–Ga–Se glasses, but among like tellurides it did worse than assuming none. Other temperatures are unchecked, and many such glasses soften or crystallise below 600 K.", "cautions": ["Some of these results are doubtful; see the notes after them."], "at_300_k_w_per_m_k": 0.164, "along_x_y_and_z_at_300_k_w_per_m_k": [0.164, 0.16, 0.168], "by_temperature_w_per_m_k": {"100 K": 0.144, "150 K": 0.155, "200 K": 0.16, "250 K": 0.162, "300 K": 0.164, "400 K": 0.166, "500 K": 0.166, "600 K": 0.167}, "notes_on_the_results": {"cautions": ["In this cell, some interpolated modes away from Γ are imaginary, and are left out."]}}, "dielectric_response": {"method": "Perturbation theory in r²SCAN+rVV10 by our DFT code, on one shifted k-point, with the ions' part from the harmonic modes at Γ. One soft mode can dominate that part in a cell.", "known_error": "These weren't checked against measurements, and defect levels in a quenched cell's gap can inflate them. In 99 chalcogenide cells the electronic constant was a median 6% above that of a method in VASP, and the static one 9%. In this cell, the program warned that the k-points may be too few for this response.", "electronic_dielectric_constant": 9.89, "static_dielectric_constant": 24.0, "mean_born_charges_e": {"As": 1.67, "S": -1.83, "Sb": 3.15, "Se": -1.7}}, "run_times": ["r²SCAN+rVV10 relaxation, perturbation theory with a field and Allen–Feldman sums in our DFT code (100 atoms): 813 s on 16 vCPUs (AMD EPYC)."]}